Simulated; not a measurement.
{"formula": "Fr2RaAm2O7", "space_group": "I4/mmm", "property": "magnetic ground state among collinear orders", "method": {"name": "r²SCAN", "program": "dft", "known_error": "On compounds of Ce, Yb and the actinides in our tests, it told rightly whether a magnet has a net moment or is an antiferromagnet in 29 of 41, and gave moments to 30 of 43 that have no magnetic order."}, "notes": ["The moments are spins alone, and a site's is that within a sphere whose radius is about 0.4 of its atom's shortest bond.", "A label such as O2 counts that element's sites, in the structure's order.", "The values with spin–orbit coupling rest on a further run, with no atom moved and the spins started along c. All the others leave it out.", "Nearly all the compounds of Am, Fr and Ra from which the hull is built are copies of like elements' compounds, so a missing competing phase is likelier than usual.", "A partly filled 5f shell has several states in r²SCAN, and a calculation can end in one that is up to 0.1 eV per atom above the lowest, with another gap and another ranking of the magnetic orders. In our tests against measurement, r²SCAN bound trivalent americium too weakly, by about 0.8 eV for each Am atom, and tetravalent by 0.4. So it can make americium divalent where it really isn't.", "The moments on americium are the spins alone, without the orbital moment. In trivalent americium, the usual kind, the orbital moment cancels the spin, so americium may really have no moment.", "The fillings of the 5f orbitals in these states weren't compared, so some of the difference between them may not be a coupling of the spins.", "r²SCAN puts the filled 5f levels of americium too high and the empty ones too low, so the real gap may be much wider than r²SCAN's, as it was by 1.5 to 2 eV in our tests of three dioxides.", "With spin–orbit coupling a gap in r²SCAN is usually too narrow, so it needn't be nearer the real one than the gap without."], "caution": "Some of these results are doubtful; see the notes after them.", "values": {"magnetic_order": "antiferromagnetic", "kind_of_order_is_decided_in_this_method": true, "net_moment_μB_per_formula_unit": 0.0, "site_moments_μB": {"Am": [3.81, -3.81], "O2": [0.17, -0.17]}, "with_spin_orbit": {"sizes_of_spin_moments_μB": {"Am": 3.6, "O": {"from": 0.0, "to": 0.15}}}, "without_it_on_the_same_k_points": {"sizes_of_spin_moments_μB": {"Am": 3.81, "O": {"from": 0.0, "to": 0.17}}}, "list_of_orders": [{"order": "the ground state's order (spins opposed in all of the Am–Am pairs at 4.33 Å, all at 4.39 Å and half at 8.36 Å)", "energy_meV_per_magnetic_atom": -50}, {"order": "spins opposed in all of the Am–Am pairs at 4.33 Å, half at 4.39 Å and half at 8.36 Å", "energy_meV_per_magnetic_atom": -45}, {"order": "spins opposed in all of the Am–Am pairs at 4.33 Å, none at 4.39 Å and none at 8.36 Å", "energy_meV_per_magnetic_atom": -37}, {"order": "spins opposed in all of the Am–Am pairs at 4.33 Å, none at 4.39 Å and all at 8.36 Å", "energy_meV_per_magnetic_atom": -37}, {"order": "parallel spins", "energy_meV_per_magnetic_atom": 0}]}, "structure": {"cell": {"a": 4.387, "c": 24.188}, "sites": [["Fr", "4e", 0, 0, 0.1907], ["Ra", "2a", 0, 0, 0], ["Am", "4e", 0, 0, 0.4106], ["O", "2b", 0, 0, 0.5], ["O", "4e", 0, 0, 0.3297], ["O", "8g", 0, 0.5, 0.0839]], "relaxed_in": "r²SCAN", "starting_structure": "a guess, made by putting other elements into another crystal's structure, with its cell estimated from like compounds, by learned potentials and a fit to DFT's volumes"}, "ground_state": {"method": "r²SCAN", "program": "dft", "energy_above_hull_meV_per_atom": 0}, "notes_on_the_results": {"notes": ["By their coarse meshes of k-points, the list's energies can be several meV off.", "Spins are opposed in all of the Am–Am pairs at 4.33 Å and in all at 4.39 Å. The pairs that O bridges at over 140° are Am–O–Am at 4.33 Å (180°) and 4.39 Å (173°), all opposed.", "This is the lowest state found from eight collinear starts. The list's distances and energies, per Am, are from rougher runs with fewer k-points, on the structure relaxed from parallel spins. With the two compared states relaxed and with the full k-points, this state lies 54 meV per Am below parallel spins. The list leaves out further states, from −15.3 up.", "The ground state's band edges weren't searched for again with spin–orbit coupling, so its gap with that may be too wide."]}}